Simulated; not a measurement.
{"formula": "MnRu5Al6", "space_group": "Cmmm", "property": "altermagnetism and spin splitting", "method": {"name": "r²SCAN", "program": "dft", "known_error": "Its classing of a given order agreed with a second analysis for all 137 antiferromagnets in our tests, so it is as sure as the calculated order and structure."}, "notes": ["The remaining notes are on the crystal's structure and ground state.", "r²SCAN can give a metal moments that are too large, or that the real one lacks, and can choose the wrong order."], "caution": "The crystal's structure or ground state is in some doubt; see the notes after the results.", "values": {"is_altermagnet": false, "largest_spin_moment_within_a_sphere_μB": 3.53}, "structure": {"cell": {"a": 4.204, "b": 12.682, "c": 6.03}, "sites": [["Mn", "2a", 0, 0, 0], ["Ru", "2d", 0, 0, 0.5], ["Ru", "4i", 0, 0.3418, 0], ["Ru", "4j", 0, 0.3353, 0.5], ["Al", "4l", 0, 0.5, 0.2652], ["Al", "8n", 0, 0.1726, 0.2564]], "relaxed_in": "r²SCAN", "starting_structure": "a calculated one from the Alexandria database"}, "ground_state": {"method": "r²SCAN", "program": "dft", "energy_above_hull_meV_per_atom": 14, "magnetic_order": "antiferromagnetic"}, "notes_on_the_results": {"notes": ["In the calculated order, spins are parallel out to 4.20 Å, and opposed in all of the Mn–Mn pairs at 6.03 Å and in none at 6.68 Å. The real crystal's pattern can be another.", "It isn't an altermagnet, since a translation takes one spin's atoms to the other's, which makes the two spins' bands the same at every k-point. None of the orders that were searched is one.", "The remaining notes are on the crystal's structure and ground state.", "The crystal lies 14 meV per atom above another structure of this formula, one built by analogy with a form of FeRu₅Al₆, in space group Immm."]}}